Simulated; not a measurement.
{"material": "ScZn on Ga₂AsP(001)", "family": "metallic compounds on III–V and II–VI semiconductors", "design": {"semiconductor": "Ga2AsP", "face": "(001)", "contact": "ScZn"}, "name": "ScZn on Ga₂AsP(001)", "semiconductor": "Ga2AsP", "semiconductor_face": "(001)", "contact": "ScZn", "contact_structure": "relaxed from COD 1527719", "contact_space_group": "Pm-3m", "spin": "none, so any magnetic order is left out", "terminating_element": null, "segregated_element": null, "method": "Periodic cells of alternating semiconductor and contact, each with two interfaces and its own orientation of the contact, which takes the strain. The learned potential PET-MAD chose each cell's endings and arrangement. Our DFT code then relaxed all but the semiconductor's middle in r²SCAN (PAW, 480 eV). A barrier joins r²SCAN's Fermi level to the bulk's HSE06 band edges through the electrostatic potential in that middle, with spin–orbit coupling in the valence edge. It and the interface energy are means of the cell's two interfaces. The interface energy is against the bulk semiconductor and the strained contact, whose strain energy is the learned potential's, at the chemical potentials given, which are in the middle of any range that is left free, and against the pure element for any added atoms. That with no reservoir has each cell at the potentials that favour it least, of those that the two crystals allow with the difference between the two mixed elements held as given. A relaxation has settled once its forces are under 0.12 eV/Å and the next step promises under 0.03 eV, or once they are under 0.35 eV/Å and two steps have gained under 0.03 eV.", "check_against_measurements": {"summary": "This method failed its comparison with measurements on such contacts. Against 47 published barriers of cleanly laid contacts on III–V crystals, nearly all pure metals and two on an antimony-covered face, it was 0.30 eV off (root mean square), and 0.19 eV too low on average. The difference between two contacts on one crystal was 0.22 eV off, which is worse than the 0.17 eV of predicting none, though the difference between two semiconductors under one metal did beat that. These compounds, the ordered alloys and interface energies are unchecked. So these values are this method's, and aren't known to be a real contact's.", "properties": {}}, "notes": ["arsenic's chemical potential is against its layers as r²SCAN relaxed them, which lie much further apart than in grey arsenic", "every interface is clean and at 0 K; the search lets the outer 3 to 4 Å of each crystal mix, which for a reactive metal can take up most or all of the contact, as that may be only 11 Å thick", "the search is short and can miss the lowest arrangement, and the barriers have no image lowering or band bending", "the k-mesh is shifted to leave out the zone's centre, so states at a band's very edge aren't sampled; a negative barrier means that the Fermi level lies in the band, and its size is rough", "VASP supplied the band edges' small steps from the k-mesh to the true extrema, and the spin–orbit shift", "the two mixed elements' chemical potentials differ as the energies of formation of GaAs and GaP do, or as nearly as the contact allows", "Ga₂AsP is an ordered crystal, which stands for the alloy with equal parts"], "caution": "Some of these results are doubtful; see the notes after them.", "electron_barrier_eV": 0.83, "hole_barrier_eV": 0.97, "hse06_band_gap_eV": 1.81, "interface_energy_J_per_m2": -0.8, "interface_energy_with_no_reservoir_J_per_m2": -0.21, "values_are": "means over the cells", "cells_without_a_result": 0, "barrier_standard_error_eV": 0.15, "barrier_standard_error_is": "from the difference between a cell's two interfaces", "chemical_potentials_against_the_elements_eV": {"Ga": -0.44, "As": -0.44, "P": -0.59, "Sc": -0.43, "Zn": -0.43}, "cells": [{"contact_face": "(100)", "contact_strains_percent": [5.6, 5.6], "area_angstrom2": 61.8, "formula": "As21Ga36P21Sc27Zn20", "electron_barrier_eV": 0.98, "hole_barrier_eV": 0.83, "interface_energy_J_per_m2": -1.13, "rough_electron_barriers_at_the_semiconductors_upper_and_lower_faces_from_the_field_in_its_middle_eV": [0.69, 1.27], "k_mesh": [4, 4, 1], "largest_force_eV_per_angstrom": 0.039, "relaxation_settled": true, "thickest_mixed_layer_angstrom": 3.9, "contact_atoms": 47, "contact_atoms_over_3.6_angstrom_from_the_semiconductors": 19, "structure_from_the_learned_potential": {"lattice_angstrom": [[7.861, 0.0, 0.0], [0.0, 7.861, 0.0], [0.882, -0.927, 41.341]], "species": ["Sc", "Sc", "Sc", "Sc", "Sc", "Zn", "Zn", "Zn", "Zn", "Zn", "P", "P", "P", "Sc", "Sc", "Sc", "Sc", "Sc", "P", "P", "Ga", "Ga", "Ga", "Sc", "Ga", "As", "As", "As", "As", "Ga", "Ga", "Ga", "Ga", "P", "P", "P", "P", "Ga", "Ga", "Ga", "Ga", "As", "As", "As", "As", "Ga", "Ga", "Ga", "Ga", "P", "P", "P", "P", "Ga", "Ga", "Ga", "Ga", "As", "As", "As", "As", "Ga", "Ga", "Ga", "Ga", "P", "P", "P", "P", "Ga", "Ga", "Ga", "Ga", "As", "As", "As", "As", "Ga", "Ga", "Ga", "Ga", "P", "P", "P", "P", "Sc", "Ga", "Ga", "Ga", "Ga", "Sc", "As", "As", "As", "As", "Sc", "Sc", "Sc", "Sc", "As", "Zn", "Zn", "Zn", "Zn", "Zn", "Sc", "Sc", "Sc", "Sc", "Sc", "Zn", "Zn", "Zn", "Zn", "Zn", "Sc", "Sc", "Sc", "Sc", "Sc", "Zn", "Zn", "Zn", "Zn", "Zn"], "cartesian_positions_angstrom": [[7.56, 5.767, -17.857], [6.354, 1.054, -17.634], [1.517, 2.338, -17.376], [4.388, 4.168, -17.24], [2.619, 7.036, -17.116], [7.098, 3.492, -16.587], [5.356, 6.76, -16.495], [3.965, 1.449, -16.496], [1.28, 4.833, -15.809], [7.938, 7.364, -15.693], [5.528, 2.606, -15.104], [3.862, 5.729, -14.966], [2.198, 0.969, -14.976], [6.462, 5.119, -14.405], [4.769, 8.076, -14.046], [3.169, 3.324, -14.166], [7.823, 1.956, -14.025], [1.856, 6.692, -13.396], [0.96, 4.221, -13.275], [7.162, 7.383, -13.233], [5.37, 2.477, -12.537], [3.492, 0.06, -11.382], [3.86, 3.956, -11.266], [7.304, 4.066, -11.262], [0.703, 0.016, -11.06], [3.934, 5.955, -9.852], [7.89, 2.0, -9.79], [3.842, 1.95, -9.787], [0.057, 5.977, -9.666], [5.872, 1.905, -8.365], [2.026, 5.877, -8.274], [5.891, 5.931, -8.308], [1.944, 1.981, -8.265], [5.879, 0.002, -6.945], [5.892, 3.912, -7.003], [1.978, 7.857, -6.946], [1.972, 3.931, -6.93], [0.0, 0.0, -5.61], [7.861, 3.931, -5.61], [3.93, 7.862, -5.61], [3.93, 3.931, -5.61], [0.0, 1.965, -4.171], [0.0, 5.896, -4.171], [3.93, 1.965, -4.171], [3.93, 5.896, -4.171], [5.896, 1.965, -2.731], [5.896, 5.896, -2.731], [1.965, 1.965, -2.731], [1.965, 5.896, -2.731], [5.896, 0.0, -1.39], [5.896, 3.931, -1.39], [1.965, 7.862, -1.39], [1.965, 3.931, -1.39], [0.0, 0.0, -0.048], [7.861, 3.931, -0.048], [3.93, 7.862, -0.048], [3.93, 3.931, -0.048], [0.0, 1.965, 1.39], [0.0, 5.896, 1.39], [3.93, 1.965, 1.39], [3.93, 5.896, 1.39], [5.896, 1.965, 2.83], [5.896, 5.896, 2.83], [1.965, 1.965, 2.83], [1.965, 5.896, 2.83], [5.896, 0.0, 4.172], [5.896, 3.931, 4.172], [1.965, 7.862, 4.172], [1.965, 3.931, 4.172], [0.0, 0.0, 5.513], [7.861, 3.931, 5.513], [3.93, 7.862, 5.513], [3.93, 3.931, 5.513], [0.006, 1.959, 6.975], [0.068, 5.899, 6.926], [3.869, 1.967, 6.989], [3.96, 5.895, 6.966], [5.968, 5.798, 8.316], [5.871, 1.948, 8.345], [2.006, 5.928, 8.405], [1.923, 1.969, 8.49], [5.93, 7.783, 9.668], [5.881, 3.88, 9.776], [1.836, 4.015, 9.837], [1.931, -0.002, 9.936], [0.016, 5.987, 10.891], [4.021, 7.036, 10.846], [3.871, 4.445, 11.001], [7.699, 3.169, 11.284], [7.152, 0.74, 11.594], [2.092, 0.91, 12.636], [4.874, 0.347, 13.02], [1.637, 6.255, 13.047], [6.539, 4.643, 13.132], [3.274, 3.244, 13.161], [4.103, 5.717, 13.626], [7.12, 7.067, 13.979], [0.984, 4.034, 14.303], [5.566, 2.536, 14.429], [0.484, 1.332, 14.872], [1.939, 6.848, 15.573], [4.384, 0.242, 15.604], [3.381, 3.999, 15.935], [6.152, 5.135, 16.032], [7.556, 2.861, 16.533], [2.258, 1.559, 17.126], [6.98, 0.05, 17.173], [3.91, 6.235, 17.473], [0.868, 5.022, 17.499], [5.195, 2.944, 17.714], [1.55, 7.294, 19.027], [6.184, 5.46, 18.986], [2.988, 3.908, 19.085], [7.856, 2.356, 19.006], [4.584, 0.611, 19.132], [6.98, -0.048, 20.511], [3.766, 6.17, 20.658], [0.653, 4.795, 20.546], [5.477, 3.111, 20.801], [2.37, 1.639, 20.6], [1.577, 7.188, 22.091], [5.991, 5.619, 22.277], [3.031, 3.887, 22.277], [7.917, 2.351, 22.142], [4.642, 0.624, 22.263]]}, "structure_relaxed_in_r2scan": {"lattice_angstrom": [[7.861, 0.0, 0.0], [0.0, 7.861, 0.0], [0.875, -0.93, 41.28]], "species": ["Sc", "Sc", "Sc", "Sc", "Sc", "Zn", "Zn", "Zn", "Zn", "Zn", "P", "P", "P", "Sc", "Sc", "Sc", "Sc", "Sc", "P", "P", "Ga", "Ga", "Ga", "Sc", "Ga", "As", "As", "As", "As", "Ga", "Ga", "Ga", "Ga", "P", "P", "P", "P", "Ga", "Ga", "Ga", "Ga", "As", "As", "As", "As", "Ga", "Ga", "Ga", "Ga", "P", "P", "P", "P", "Ga", "Ga", "Ga", "Ga", "As", "As", "As", "As", "Ga", "Ga", "Ga", "Ga", "P", "P", "P", "P", "Ga", "Ga", "Ga", "Ga", "As", "As", "As", "As", "Ga", "Ga", "Ga", "Ga", "P", "P", "P", "P", "Sc", "Ga", "Ga", "Ga", "Ga", "Sc", "As", "As", "As", "As", "Sc", "Sc", "Sc", "Sc", "As", "Zn", "Zn", "Zn", "Zn", "Zn", "Sc", "Sc", "Sc", "Sc", "Sc", "Zn", "Zn", "Zn", "Zn", "Zn", "Sc", "Sc", "Sc", "Sc", "Sc", "Zn", "Zn", "Zn", "Zn", "Zn"], "cartesian_positions_angstrom": [[7.582, 5.77, -17.845], [6.366, 1.05, -17.612], [1.527, 2.331, -17.391], [4.385, 4.192, -17.248], [2.651, 7.031, -17.125], [7.123, 3.479, -16.573], [5.386, 6.762, -16.471], [3.974, 1.467, -16.503], [1.284, 4.799, -15.803], [7.948, 7.336, -15.668], [5.546, 2.629, -15.133], [3.886, 5.736, -14.966], [2.217, 0.955, -15.011], [6.47, 5.102, -14.374], [4.788, 8.097, -14.038], [3.197, 3.308, -14.201], [7.857, 1.977, -14.101], [1.878, 6.686, -13.409], [1.037, 4.206, -13.22], [7.189, 7.413, -13.251], [5.388, 2.536, -12.589], [3.48, 0.074, -11.413], [3.852, 3.972, -11.276], [7.355, 4.056, -11.255], [0.693, 0.001, -11.073], [3.914, 5.974, -9.845], [7.896, 1.984, -9.774], [3.861, 1.947, -9.792], [0.05, 5.98, -9.636], [5.877, 1.914, -8.364], [2.03, 5.878, -8.265], [5.873, 5.921, -8.31], [1.958, 1.986, -8.267], [5.878, 0.003, -6.95], [5.888, 3.912, -6.995], [1.977, 7.864, -6.942], [1.97, 3.932, -6.926], [0.0, 0.0, -5.61], [7.861, 3.931, -5.61], [3.93, 7.862, -5.61], [3.93, 3.931, -5.61], [0.0, 1.965, -4.171], [0.0, 5.896, -4.171], [3.93, 1.965, -4.171], [3.93, 5.896, -4.171], [5.896, 1.965, -2.731], [5.896, 5.896, -2.731], [1.965, 1.965, -2.731], [1.965, 5.896, -2.731], [5.896, 0.0, -1.39], [5.896, 3.931, -1.39], [1.965, 7.862, -1.39], [1.965, 3.931, -1.39], [0.0, 0.0, -0.048], [7.861, 3.931, -0.048], [3.93, 7.862, -0.048], [3.93, 3.931, -0.048], [0.0, 1.965, 1.39], [0.0, 5.896, 1.39], [3.93, 1.965, 1.39], [3.93, 5.896, 1.39], [5.896, 1.965, 2.83], [5.896, 5.896, 2.83], [1.965, 1.965, 2.83], [1.965, 5.896, 2.83], [5.896, 0.0, 4.172], [5.896, 3.931, 4.172], [1.965, 7.862, 4.172], [1.965, 3.931, 4.172], [0.0, 0.0, 5.513], [7.861, 3.931, 5.513], [3.93, 7.862, 5.513], [3.93, 3.931, 5.513], [0.002, 1.96, 6.983], [0.058, 5.898, 6.919], [3.872, 1.964, 6.975], [3.964, 5.899, 6.964], [5.974, 5.784, 8.338], [5.856, 1.93, 8.366], [1.995, 5.921, 8.405], [1.937, 1.975, 8.501], [5.959, 7.771, 9.679], [5.852, 3.863, 9.784], [1.838, 4.026, 9.806], [1.952, -0.001, 9.932], [0.05, 5.995, 10.998], [4.034, 7.03, 10.86], [3.849, 4.467, 11.019], [7.66, 3.203, 11.323], [7.137, 0.762, 11.64], [2.101, 0.941, 12.642], [4.838, 0.354, 13.045], [1.647, 6.301, 13.099], [6.502, 4.682, 13.178], [3.279, 3.287, 13.184], [4.076, 5.739, 13.8], [7.086, 7.085, 14.011], [0.953, 4.069, 14.308], [5.564, 2.565, 14.446], [0.454, 1.358, 14.83], [1.92, 6.885, 15.602], [4.389, 0.314, 15.644], [3.326, 3.958, 16.008], [6.174, 5.109, 16.072], [7.556, 2.854, 16.527], [2.215, 1.556, 17.148], [7.004, 0.042, 17.182], [3.924, 6.26, 17.458], [0.882, 5.014, 17.495], [5.198, 2.882, 17.722], [1.586, 7.259, 19.072], [6.168, 5.453, 18.949], [2.999, 3.902, 19.055], [7.854, 2.358, 18.991], [4.558, 0.594, 19.182], [6.987, -0.041, 20.462], [3.755, 6.113, 20.64], [0.629, 4.794, 20.513], [5.477, 3.088, 20.799], [2.377, 1.666, 20.571], [1.571, 7.18, 22.019], [6.018, 5.638, 22.24], [2.999, 3.885, 22.215], [7.917, 2.355, 22.115], [4.646, 0.558, 22.191]]}}, {"contact_face": "(110)", "contact_strains_percent": [3.8, -5.1], "area_angstrom2": 77.2, "formula": "As25Ga44P25Sc32Zn25", "electron_barrier_eV": 0.65, "hole_barrier_eV": 1.15, "interface_energy_J_per_m2": -0.72, "rough_electron_barriers_at_the_semiconductors_upper_and_lower_faces_from_the_field_in_its_middle_eV": [0.71, 0.59], "k_mesh": [6, 2, 1], "largest_force_eV_per_angstrom": 0.081, "relaxation_settled": true, "thickest_mixed_layer_angstrom": 4.6, "contact_atoms": 57, "contact_atoms_over_3.6_angstrom_from_the_semiconductors": 24, "structure_from_the_learned_potential": {"lattice_angstrom": [[3.93, 3.931, 0.0], [-11.791, 7.861, 0.0], [3.91, -1.09, 39.594]], "species": ["Zn", "Zn", "Zn", "Zn", "Zn", "Sc", "Sc", "Zn", "Sc", "Sc", "P", "P", "P", "P", "Sc", "Sc", "Sc", "P", "Sc", "Sc", "Ga", "Ga", "Ga", "Ga", "Sc", "As", "As", "As", "As", "As", "Ga", "Ga", "Ga", "Ga", "Ga", "P", "P", "P", "P", "P", "Ga", "Ga", "Ga", "Ga", "Ga", "As", "As", "As", "As", "As", "Ga", "Ga", "Ga", "Ga", "Ga", "P", "P", "P", "P", "P", "Ga", "Ga", "Ga", "Ga", "Ga", "As", "As", "As", "As", "As", "Ga", "Ga", "Ga", "Ga", "Ga", "P", "P", "P", "P", "P", "Ga", "Ga", "Ga", "Ga", "Ga", "As", "As", "As", "As", "As", "Ga", "Ga", "Ga", "Ga", "Ga", "P", "P", "P", "P", "P", "Sc", "Ga", "Ga", "Ga", "Sc", "Ga", "As", "As", "Sc", "Ga", "As", "Sc", "Sc", "Sc", "Sc", "As", "Zn", "Zn", "Zn", "As", "Zn", "Zn", "Sc", "Zn", "Sc", "Zn", "Zn", "Sc", "Zn", "Sc", "Sc", "Sc", "Zn", "Sc", "Zn", "Sc", "Zn", "Sc", "Zn", "Sc", "Zn", "Sc", "Zn", "Sc", "Zn", "Sc", "Zn", "Sc", "Zn", "Sc", "Zn"], "cartesian_positions_angstrom": [[-3.425, 4.866, -15.782], [-1.333, 6.819, -15.576], [-6.303, 5.786, -15.755], [-6.72, 9.131, -15.539], [-0.622, 3.621, -15.492], [1.947, 2.285, -15.479], [-8.747, 7.222, -15.508], [0.133, 0.169, -15.229], [-4.242, 7.609, -15.273], [-2.546, 1.656, -15.145], [-6.663, 7.342, -13.801], [-3.702, 3.203, -13.466], [-9.968, 8.073, -13.344], [2.245, 3.884, -13.304], [-1.813, 5.247, -13.312], [-7.924, 9.763, -12.935], [0.119, 2.089, -12.866], [-3.282, 7.401, -12.847], [-5.223, 5.203, -13.197], [-8.529, 5.828, -12.661], [-6.794, 7.865, -11.225], [-3.222, 3.887, -11.088], [-0.718, 4.015, -11.094], [-4.356, 7.695, -10.757], [2.052, 3.945, -10.71], [-7.868, 9.927, -10.02], [-0.001, 1.894, -9.951], [-7.837, 5.986, -9.798], [0.057, 5.907, -9.716], [-3.967, 5.711, -9.564], [-5.964, 9.916, -8.417], [-9.76, 9.741, -8.394], [-1.941, 5.91, -8.245], [-5.956, 5.88, -8.211], [-1.881, 1.97, -8.244], [-9.841, 7.865, -6.982], [-5.911, 3.92, -6.911], [-5.91, 7.927, -7.007], [1.982, 3.873, -7.001], [-1.935, 3.923, -6.95], [-7.861, 7.862, -5.61], [-3.93, 3.931, -5.61], [-3.93, 7.862, -5.61], [0.0, 0.0, -5.61], [0.0, 3.931, -5.61], [-7.861, 9.827, -4.171], [-3.93, 5.896, -4.171], [-7.861, 5.896, -4.171], [0.0, 1.965, -4.171], [0.0, 5.896, -4.171], [-9.826, 9.827, -2.731], [-5.896, 5.896, -2.731], [-5.896, 9.827, -2.731], [-1.965, 1.965, -2.731], [-1.965, 5.896, -2.731], [-9.826, 7.862, -1.39], [-5.896, 3.931, -1.39], [-5.896, 7.862, -1.39], [1.965, 3.931, -1.39], [-1.965, 3.931, -1.39], [-7.861, 7.862, -0.048], [-3.93, 3.931, -0.048], [-3.93, 7.862, -0.048], [0.0, 0.0, -0.048], [0.0, 3.931, -0.048], [-7.861, 9.827, 1.39], [-3.93, 5.896, 1.39], [-7.861, 5.896, 1.39], [0.0, 1.965, 1.39], [0.0, 5.896, 1.39], [-9.826, 9.827, 2.83], [-5.896, 5.896, 2.83], [-5.896, 9.827, 2.83], [-1.965, 1.965, 2.83], [-1.965, 5.896, 2.83], [-9.826, 7.862, 4.172], [-5.896, 3.931, 4.172], [-5.896, 7.862, 4.172], [1.965, 3.931, 4.172], [-1.965, 3.931, 4.172], [-7.861, 7.862, 5.513], [-3.93, 3.931, 5.513], [-3.93, 7.862, 5.513], [0.0, 0.0, 5.513], [0.0, 3.931, 5.513], [-7.874, 9.825, 6.969], [-3.878, 5.889, 6.953], [-7.961, 5.889, 6.922], [0.006, 1.98, 6.995], [0.057, 5.898, 6.957], [-5.963, 5.912, 8.207], [-1.864, 5.86, 8.385], [-1.949, 2.036, 8.454], [-9.812, 9.763, 8.447], [-5.946, 9.864, 8.467], [2.037, 3.946, 9.721], [-2.007, 7.878, 9.684], [-5.972, 7.762, 9.696], [-2.057, 3.978, 9.902], [-9.717, 7.862, 9.901], [-4.05, 5.913, 10.498], [-4.042, 8.851, 10.686], [0.092, 3.985, 10.975], [-11.75, 7.876, 11.096], [-7.641, 7.482, 11.657], [-5.498, 3.895, 12.105], [-0.121, 2.067, 12.552], [-0.407, 5.666, 12.7], [-2.492, 3.692, 12.766], [-4.03, 7.512, 12.789], [-7.74, 9.969, 12.704], [-10.046, 8.58, 14.062], [-5.499, 5.696, 14.218], [-5.914, 9.017, 14.519], [0.552, 3.978, 14.61], [-7.881, 7.043, 14.581], [-0.968, 1.54, 14.855], [-8.409, 10.775, 14.919], [-3.344, 7.583, 15.118], [-3.054, 4.915, 15.102], [-0.696, 6.641, 15.245], [0.896, 1.992, 16.721], [-2.012, 3.173, 16.859], [-10.367, 6.913, 16.855], [-8.205, 8.732, 17.047], [-5.319, 7.427, 17.066], [-4.939, 4.618, 16.994], [-7.579, 5.698, 17.024], [0.032, 5.122, 17.22], [2.792, 4.048, 17.191], [-2.68, 6.336, 17.392], [-5.199, 5.899, 19.485], [-1.978, 4.657, 19.378], [-5.95, 9.212, 19.353], [-3.428, 8.099, 19.41], [-10.564, 8.379, 19.41], [-7.819, 7.148, 19.498], [0.512, 3.494, 19.351], [-8.549, 10.277, 19.539], [-4.184, 2.992, 19.424], [-1.622, 1.725, 19.432], [-7.452, 5.559, 21.898], [-4.576, 4.284, 21.974], [-8.253, 8.601, 21.896], [-5.521, 7.595, 21.672], [2.674, 4.0, 21.831], [-10.375, 6.804, 21.859], [-1.777, 3.266, 21.76], [0.835, 1.92, 21.958], [-2.719, 6.398, 21.503], [0.039, 5.334, 21.647]]}, "structure_relaxed_in_r2scan": {"lattice_angstrom": [[3.93, 3.931, 0.0], [-11.791, 7.861, 0.0], [3.926, -1.104, 39.541]], "species": ["Zn", "Zn", "Zn", "Zn", "Zn", "Sc", "Sc", "Zn", "Sc", "Sc", "P", "P", "P", "P", "Sc", "Sc", "Sc", "P", "Sc", "Sc", "Ga", "Ga", "Ga", "Ga", "Sc", "As", "As", "As", "As", "As", "Ga", "Ga", "Ga", "Ga", "Ga", "P", "P", "P", "P", "P", "Ga", "Ga", "Ga", "Ga", "Ga", "As", "As", "As", "As", "As", "Ga", "Ga", "Ga", "Ga", "Ga", "P", "P", "P", "P", "P", "Ga", "Ga", "Ga", "Ga", "Ga", "As", "As", "As", "As", "As", "Ga", "Ga", "Ga", "Ga", "Ga", "P", "P", "P", "P", "P", "Ga", "Ga", "Ga", "Ga", "Ga", "As", "As", "As", "As", "As", "Ga", "Ga", "Ga", "Ga", "Ga", "P", "P", "P", "P", "P", "Sc", "Ga", "Ga", "Ga", "Sc", "Ga", "As", "As", "Sc", "Ga", "As", "Sc", "Sc", "Sc", "Sc", "As", "Zn", "Zn", "Zn", "As", "Zn", "Zn", "Sc", "Zn", "Sc", "Zn", "Zn", "Sc", "Zn", "Sc", "Sc", "Sc", "Zn", "Sc", "Zn", "Sc", "Zn", "Sc", "Zn", "Sc", "Zn", "Sc", "Zn", "Sc", "Zn", "Sc", "Zn", "Sc", "Zn", "Sc", "Zn"], "cartesian_positions_angstrom": [[-3.454, 4.91, -15.757], [-1.335, 6.843, -15.586], [-6.337, 5.802, -15.713], [-6.758, 9.128, -15.539], [-0.619, 3.607, -15.454], [1.93, 2.309, -15.431], [-8.78, 7.235, -15.507], [0.134, 0.143, -15.222], [-4.249, 7.609, -15.248], [-2.543, 1.651, -15.096], [-6.633, 7.373, -13.805], [-3.741, 3.2, -13.455], [-9.963, 8.057, -13.327], [2.218, 3.881, -13.236], [-1.842, 5.283, -13.353], [-7.917, 9.773, -12.91], [0.122, 2.038, -12.817], [-3.258, 7.416, -12.811], [-5.211, 5.233, -13.193], [-8.485, 5.848, -12.673], [-6.78, 7.877, -11.254], [-3.219, 3.885, -11.112], [-0.685, 4.051, -11.139], [-4.37, 7.689, -10.753], [2.103, 3.893, -10.618], [-7.865, 9.896, -9.992], [-0.009, 1.921, -9.946], [-7.822, 5.982, -9.806], [0.064, 5.903, -9.704], [-3.948, 5.702, -9.563], [-5.95, 9.9, -8.429], [-9.766, 9.745, -8.388], [-1.929, 5.915, -8.241], [-5.949, 5.875, -8.222], [-1.871, 1.966, -8.242], [-9.84, 7.858, -6.975], [-5.91, 3.922, -6.901], [-5.904, 7.918, -6.99], [1.976, 3.879, -6.977], [-1.94, 3.926, -6.937], [-7.861, 7.862, -5.61], [-3.93, 3.931, -5.61], [-3.93, 7.862, -5.61], [0.0, 0.0, -5.61], [0.0, 3.931, -5.61], [-7.861, 9.827, -4.171], [-3.93, 5.896, -4.171], [-7.861, 5.896, -4.171], [0.0, 1.965, -4.171], [0.0, 5.896, -4.171], [-9.826, 9.827, -2.731], [-5.896, 5.896, -2.731], [-5.896, 9.827, -2.731], [-1.965, 1.965, -2.731], [-1.965, 5.896, -2.731], [-9.826, 7.862, -1.39], [-5.896, 3.931, -1.39], [-5.896, 7.862, -1.39], [1.965, 3.931, -1.39], [-1.965, 3.931, -1.39], [-7.861, 7.862, -0.048], [-3.93, 3.931, -0.048], [-3.93, 7.862, -0.048], [0.0, 0.0, -0.048], [0.0, 3.931, -0.048], [-7.861, 9.827, 1.39], [-3.93, 5.896, 1.39], [-7.861, 5.896, 1.39], [0.0, 1.965, 1.39], [0.0, 5.896, 1.39], [-9.826, 9.827, 2.83], [-5.896, 5.896, 2.83], [-5.896, 9.827, 2.83], [-1.965, 1.965, 2.83], [-1.965, 5.896, 2.83], [-9.826, 7.862, 4.172], [-5.896, 3.931, 4.172], [-5.896, 7.862, 4.172], [1.965, 3.931, 4.172], [-1.965, 3.931, 4.172], [-7.861, 7.862, 5.513], [-3.93, 3.931, 5.513], [-3.93, 7.862, 5.513], [0.0, 0.0, 5.513], [0.0, 3.931, 5.513], [-7.877, 9.83, 6.958], [-3.884, 5.89, 6.945], [-7.958, 5.893, 6.922], [0.004, 1.978, 6.988], [0.055, 5.897, 6.95], [-5.964, 5.926, 8.224], [-1.868, 5.879, 8.389], [-1.954, 2.042, 8.466], [-9.815, 9.769, 8.454], [-5.949, 9.879, 8.472], [2.029, 3.95, 9.725], [-2.016, 7.889, 9.669], [-5.992, 7.795, 9.679], [-2.051, 3.998, 9.888], [-9.731, 7.863, 9.89], [-4.101, 5.924, 10.52], [-4.048, 8.844, 10.722], [0.08, 3.977, 10.986], [-11.755, 7.884, 11.105], [-7.666, 7.488, 11.682], [-5.47, 3.873, 12.106], [-0.127, 2.061, 12.562], [-0.386, 5.671, 12.73], [-2.454, 3.709, 12.745], [-4.005, 7.451, 12.778], [-7.725, 9.97, 12.692], [-10.058, 8.585, 14.114], [-5.514, 5.678, 14.233], [-5.853, 9.03, 14.493], [0.608, 3.998, 14.616], [-7.85, 7.078, 14.565], [-0.942, 1.554, 14.854], [-8.375, 10.758, 14.913], [-3.382, 7.584, 15.107], [-3.059, 4.884, 15.073], [-0.713, 6.644, 15.242], [0.904, 1.99, 16.744], [-2.005, 3.16, 16.852], [-10.343, 6.922, 16.842], [-8.18, 8.734, 17.034], [-5.319, 7.429, 17.026], [-4.91, 4.591, 17.025], [-7.556, 5.685, 17.018], [0.021, 5.128, 17.202], [2.804, 4.05, 17.167], [-2.711, 6.319, 17.344], [-5.184, 5.89, 19.486], [-2.026, 4.64, 19.357], [-5.931, 9.207, 19.333], [-3.387, 8.08, 19.374], [-10.555, 8.397, 19.392], [-7.798, 7.147, 19.486], [0.499, 3.525, 19.338], [-8.525, 10.276, 19.497], [-4.23, 2.978, 19.408], [-1.628, 1.744, 19.389], [-7.499, 5.54, 21.857], [-4.586, 4.281, 21.931], [-8.257, 8.593, 21.867], [-5.564, 7.589, 21.657], [2.669, 3.965, 21.798], [-10.384, 6.793, 21.835], [-1.772, 3.257, 21.722], [0.808, 1.899, 21.945], [-2.716, 6.388, 21.488], [0.031, 5.339, 21.634]]}}, {"contact_face": "(110)", "contact_strains_percent": [2.2, -3.6], "area_angstrom2": 92.7, "formula": "As30Ga54P31Sc37Zn32", "electron_barrier_eV": 0.87, "hole_barrier_eV": 0.94, "interface_energy_J_per_m2": -0.55, "rough_electron_barriers_at_the_semiconductors_upper_and_lower_faces_from_the_field_in_its_middle_eV": [1.22, 0.51], "k_mesh": [4, 2, 1], "largest_force_eV_per_angstrom": 0.091, "relaxation_settled": true, "thickest_mixed_layer_angstrom": 4.0, "contact_atoms": 69, "contact_atoms_over_3.6_angstrom_from_the_semiconductors": 23, "structure_from_the_learned_potential": {"lattice_angstrom": [[0.0, 7.861, 0.0], [-11.791, 0.0, 0.0], [-3.194, -3.694, 39.835]], "species": ["Sc", "Zn", "Zn", "Sc", "Zn", "Zn", "Sc", "Zn", "Zn", "Sc", "Sc", "Sc", "P", "Zn", "Sc", "P", "P", "Zn", "Zn", "Ga", "Sc", "Zn", "Sc", "Sc", "Sc", "Sc", "P", "P", "P", "Sc", "Ga", "Sc", "Ga", "Zn", "Ga", "Ga", "Ga", "As", "As", "As", "As", "As", "As", "Ga", "Ga", "Ga", "Ga", "Ga", "Ga", "P", "P", "P", "P", "P", "P", "Ga", "Ga", "Ga", "Ga", "Ga", "Ga", "As", "As", "As", "As", "As", "As", "Ga", "Ga", "Ga", "Ga", "Ga", "Ga", "P", "P", "P", "P", "P", "P", "Ga", "Ga", "Ga", "Ga", "Ga", "Ga", "As", "As", "As", "As", "As", "As", "Ga", "Ga", "Ga", "Ga", "Ga", "Ga", "P", "P", "P", "P", "P", "P", "Ga", "Ga", "Ga", "Ga", "Ga", "Ga", "As", "As", "As", "As", "As", "As", "Ga", "Ga", "Ga", "Ga", "Ga", "Ga", "P", "P", "P", "P", "P", "P", "Ga", "Ga", "Ga", "Ga", "Ga", "Ga", "Sc", "Sc", "Sc", "Sc", "Sc", "As", "As", "As", "Sc", "As", "As", "Zn", "Zn", "Zn", "As", "Sc", "Sc", "Sc", "Sc", "Zn", "Zn", "Zn", "Zn", "Zn", "P", "Sc", "Zn", "Sc", "Zn", "Sc", "Zn", "Sc", "Zn", "Sc", "Zn", "Sc", "Zn", "Sc", "Zn", "Sc", "Zn", "Sc", "Zn", "Sc", "Zn", "Sc", "Zn", "Sc", "Zn", "Sc", "Zn"], "cartesian_positions_angstrom": [[-4.036, 3.216, -17.063], [-7.016, 3.136, -16.993], [-5.179, 5.788, -16.895], [-9.876, 3.0, -16.744], [-8.942, 0.351, -16.579], [-1.277, 3.012, -16.746], [-7.996, 5.702, -16.718], [-2.955, 0.685, -16.854], [-10.759, 5.68, -16.43], [-0.084, 0.426, -16.593], [-2.271, 5.868, -16.462], [-5.961, 0.582, -16.377], [-4.235, 1.878, -14.84], [-2.831, 3.842, -14.701], [-5.864, 4.035, -14.641], [-0.601, 6.492, -14.62], [-10.609, 1.611, -14.558], [-7.934, 1.77, -14.614], [-8.737, 4.442, -14.481], [-4.401, 6.577, -14.424], [-11.746, 3.96, -14.284], [-7.076, 6.806, -14.261], [-1.848, 0.916, -13.918], [-10.037, 7.023, -13.657], [-5.613, 1.108, -12.868], [-2.321, 5.904, -12.715], [-1.933, 3.32, -12.503], [-9.9, 4.543, -12.342], [-5.976, 3.576, -12.163], [-9.971, 1.91, -12.027], [-8.001, 7.802, -11.766], [-5.738, 6.043, -11.678], [-0.378, 0.019, -11.494], [-3.238, 0.176, -11.386], [-0.1, 4.021, -11.046], [-3.867, 3.746, -11.034], [-7.983, 3.999, -10.938], [-3.756, 5.939, -9.857], [-7.982, 1.823, -9.843], [-11.797, 1.911, -9.783], [-0.071, 6.059, -9.768], [-7.838, 6.111, -9.775], [-3.925, 1.786, -9.699], [-5.946, 1.932, -8.352], [-9.852, 5.928, -8.33], [-1.977, 1.958, -8.277], [-5.852, 5.913, -8.326], [-9.852, 1.931, -8.271], [-1.916, 5.9, -8.219], [-9.837, 7.848, -6.947], [-9.824, 3.943, -7.003], [-5.892, 7.858, -6.977], [-5.898, 3.919, -7.026], [-1.963, 7.869, -6.936], [-1.962, 3.92, -6.951], [-7.861, 7.862, -5.61], [-7.861, 3.931, -5.61], [-3.93, 7.862, -5.61], [-3.93, 3.931, -5.61], [0.0, 0.0, -5.61], [0.0, 3.931, -5.61], [-7.861, 1.965, -4.171], [-7.861, 5.896, -4.171], [-3.93, 1.965, -4.171], [-3.93, 5.896, -4.171], [-11.791, 1.965, -4.171], [-11.791, 5.896, -4.171], [-9.826, 1.965, -2.731], [-9.826, 5.896, -2.731], [-5.896, 1.965, -2.731], [-5.896, 5.896, -2.731], [-1.965, 1.965, -2.731], [-1.965, 5.896, -2.731], [-9.826, 7.862, -1.39], [-9.826, 3.931, -1.39], [-5.896, 7.862, -1.39], [-5.896, 3.931, -1.39], [-1.965, 7.862, -1.39], [-1.965, 3.931, -1.39], [-7.861, 7.862, -0.048], [-7.861, 3.931, -0.048], [-3.93, 7.862, -0.048], [-3.93, 3.931, -0.048], [0.0, 0.0, -0.048], [0.0, 3.931, -0.048], [-7.861, 1.965, 1.39], [-7.861, 5.896, 1.39], [-3.93, 1.965, 1.39], [-3.93, 5.896, 1.39], [-11.791, 1.965, 1.39], [-11.791, 5.896, 1.39], [-9.826, 1.965, 2.83], [-9.826, 5.896, 2.83], [-5.896, 1.965, 2.83], [-5.896, 5.896, 2.83], [-1.965, 1.965, 2.83], [-1.965, 5.896, 2.83], [-9.826, 7.862, 4.172], [-9.826, 3.931, 4.172], [-5.896, 7.862, 4.172], [-5.896, 3.931, 4.172], [-1.965, 7.862, 4.172], [-1.965, 3.931, 4.172], [-7.861, 7.862, 5.513], [-7.861, 3.931, 5.513], [-3.93, 7.862, 5.513], [-3.93, 3.931, 5.513], [0.0, 0.0, 5.513], [0.0, 3.931, 5.513], [-7.824, 1.957, 6.941], [-7.828, 5.911, 6.951], [-3.916, 1.957, 6.963], [-3.898, 5.89, 7.0], [-11.85, 1.955, 6.944], [-11.835, 5.909, 6.954], [-9.841, 1.982, 8.265], [-9.836, 6.083, 8.29], [-5.882, 5.855, 8.424], [-5.861, 2.031, 8.408], [-1.992, 2.002, 8.465], [-1.937, 5.822, 8.504], [-9.871, 4.047, 9.454], [-5.968, 0.002, 9.715], [-1.81, 7.85, 9.828], [-5.824, 3.927, 9.849], [-9.864, 0.111, 9.828], [-2.082, 3.877, 9.92], [-8.002, 3.626, 10.673], [-3.91, 7.537, 10.787], [-11.724, 3.591, 10.73], [-8.008, 1.11, 11.072], [-11.65, 1.075, 11.221], [-3.981, 5.389, 12.296], [-6.212, 7.328, 12.362], [-5.937, 3.058, 12.408], [-9.764, 7.185, 12.582], [-1.759, 7.31, 12.612], [-2.049, 3.487, 12.767], [-7.996, 5.066, 12.828], [-3.863, 1.381, 12.816], [-11.726, 5.266, 12.778], [-10.014, 3.157, 13.179], [-7.84, 1.359, 13.802], [-11.699, 1.032, 13.921], [-5.738, 5.209, 14.094], [-4.193, 7.26, 14.295], [-7.348, 6.989, 15.066], [-2.664, 4.266, 15.346], [-7.796, 3.96, 15.509], [-11.79, 5.726, 15.55], [-3.24, 1.518, 15.753], [-9.575, 0.892, 15.825], [-5.151, 3.542, 15.95], [-2.533, 6.765, 16.142], [-10.375, 3.436, 16.209], [-6.298, 1.193, 16.046], [-0.558, 0.561, 16.418], [-9.257, 6.162, 16.263], [-5.18, 6.283, 16.549], [-1.016, 3.059, 16.698], [-5.271, 2.042, 18.39], [-6.393, 4.506, 18.225], [-11.139, 2.063, 18.583], [-0.201, 4.726, 18.403], [-7.482, 7.309, 18.19], [-8.15, 2.198, 18.019], [-3.139, 4.516, 18.13], [-4.018, 7.486, 18.586], [-1.389, 7.199, 18.658], [-2.397, 1.882, 18.602], [-9.201, 4.676, 18.498], [-10.485, 7.208, 18.202], [-3.29, 0.784, 21.051], [-4.261, 3.39, 20.765], [-9.177, 0.704, 20.528], [-10.062, 3.374, 20.951], [-5.35, 5.954, 20.434], [-6.126, 0.787, 20.669], [-1.351, 3.366, 20.824], [-2.53, 5.889, 20.814], [-11.213, 5.879, 20.779], [-0.318, 0.708, 20.852], [-7.223, 3.33, 20.716], [-8.338, 5.864, 20.838]]}, "structure_relaxed_in_r2scan": {"lattice_angstrom": [[0.0, 7.861, 0.0], [-11.791, 0.0, 0.0], [-3.186, -3.634, 39.828]], "species": ["Sc", "Zn", "Zn", "Sc", "Zn", "Zn", "Sc", "Zn", "Zn", "Sc", "Sc", "Sc", "P", "Zn", "Sc", "P", "P", "Zn", "Zn", "Ga", "Sc", "Zn", "Sc", "Sc", "Sc", "Sc", "P", "P", "P", "Sc", "Ga", "Sc", "Ga", "Zn", "Ga", "Ga", "Ga", "As", "As", "As", "As", "As", "As", "Ga", "Ga", "Ga", "Ga", "Ga", "Ga", "P", "P", "P", "P", "P", "P", "Ga", "Ga", "Ga", "Ga", "Ga", "Ga", "As", "As", "As", "As", "As", "As", "Ga", "Ga", "Ga", "Ga", "Ga", "Ga", "P", "P", "P", "P", "P", "P", "Ga", "Ga", "Ga", "Ga", "Ga", "Ga", "As", "As", "As", "As", "As", "As", "Ga", "Ga", "Ga", "Ga", "Ga", "Ga", "P", "P", "P", "P", "P", "P", "Ga", "Ga", "Ga", "Ga", "Ga", "Ga", "As", "As", "As", "As", "As", "As", "Ga", "Ga", "Ga", "Ga", "Ga", "Ga", "P", "P", "P", "P", "P", "P", "Ga", "Ga", "Ga", "Ga", "Ga", "Ga", "Sc", "Sc", "Sc", "Sc", "Sc", "As", "As", "As", "Sc", "As", "As", "Zn", "Zn", "Zn", "As", "Sc", "Sc", "Sc", "Sc", "Zn", "Zn", "Zn", "Zn", "Zn", "P", "Sc", "Zn", "Sc", "Zn", "Sc", "Zn", "Sc", "Zn", "Sc", "Zn", "Sc", "Zn", "Sc", "Zn", "Sc", "Zn", "Sc", "Zn", "Sc", "Zn", "Sc", "Zn", "Sc", "Zn", "Sc", "Zn"], "cartesian_positions_angstrom": [[-4.022, 3.195, -17.009], [-6.978, 3.112, -17.01], [-5.226, 5.728, -16.901], [-9.868, 2.969, -16.772], [-8.897, 0.305, -16.515], [-1.257, 2.964, -16.781], [-8.015, 5.651, -16.707], [-2.902, 0.657, -16.885], [-10.769, 5.657, -16.39], [-0.056, 0.377, -16.548], [-2.291, 5.844, -16.447], [-5.904, 0.542, -16.334], [-4.273, 1.902, -14.786], [-2.787, 3.773, -14.684], [-5.868, 4.066, -14.611], [-0.628, 6.476, -14.59], [-10.466, 1.589, -14.595], [-7.9, 1.784, -14.588], [-8.763, 4.379, -14.447], [-4.423, 6.627, -14.402], [-11.772, 3.907, -14.273], [-7.086, 6.83, -14.272], [-1.952, 0.87, -13.944], [-10.061, 6.952, -13.666], [-5.667, 1.182, -12.814], [-2.338, 5.871, -12.718], [-1.9, 3.251, -12.493], [-9.906, 4.54, -12.338], [-5.976, 3.636, -12.119], [-9.922, 1.885, -12.066], [-7.998, 7.74, -11.78], [-5.664, 6.085, -11.718], [-0.379, 0.033, -11.506], [-3.248, 0.172, -11.372], [-0.098, 3.985, -11.056], [-3.831, 3.822, -11.04], [-7.99, 3.965, -10.914], [-3.782, 6.0, -9.788], [-7.965, 1.78, -9.819], [-11.792, 1.89, -9.762], [-0.06, 6.049, -9.794], [-7.842, 6.085, -9.773], [-3.911, 1.838, -9.72], [-5.926, 1.951, -8.364], [-9.858, 5.913, -8.334], [-1.978, 1.981, -8.276], [-5.868, 5.915, -8.321], [-9.842, 1.923, -8.274], [-1.895, 5.914, -8.228], [-9.837, 7.838, -6.939], [-9.826, 3.934, -6.985], [-5.894, 7.873, -6.972], [-5.898, 3.925, -7.003], [-1.959, 7.883, -6.93], [-1.96, 3.938, -6.938], [-7.861, 7.862, -5.61], [-7.861, 3.931, -5.61], [-3.93, 7.862, -5.61], [-3.93, 3.931, -5.61], [0.0, 0.0, -5.61], [0.0, 3.931, -5.61], [-7.861, 1.965, -4.171], [-7.861, 5.896, -4.171], [-3.93, 1.965, -4.171], [-3.93, 5.896, -4.171], [-11.791, 1.965, -4.171], [-11.791, 5.896, -4.171], [-9.826, 1.965, -2.731], [-9.826, 5.896, -2.731], [-5.896, 1.965, -2.731], [-5.896, 5.896, -2.731], [-1.965, 1.965, -2.731], [-1.965, 5.896, -2.731], [-9.826, 7.862, -1.39], [-9.826, 3.931, -1.39], [-5.896, 7.862, -1.39], [-5.896, 3.931, -1.39], [-1.965, 7.862, -1.39], [-1.965, 3.931, -1.39], [-7.861, 7.862, -0.048], [-7.861, 3.931, -0.048], [-3.93, 7.862, -0.048], [-3.93, 3.931, -0.048], [0.0, 0.0, -0.048], [0.0, 3.931, -0.048], [-7.861, 1.965, 1.39], [-7.861, 5.896, 1.39], [-3.93, 1.965, 1.39], [-3.93, 5.896, 1.39], [-11.791, 1.965, 1.39], [-11.791, 5.896, 1.39], [-9.826, 1.965, 2.83], [-9.826, 5.896, 2.83], [-5.896, 1.965, 2.83], [-5.896, 5.896, 2.83], [-1.965, 1.965, 2.83], [-1.965, 5.896, 2.83], [-9.826, 7.862, 4.172], [-9.826, 3.931, 4.172], [-5.896, 7.862, 4.172], [-5.896, 3.931, 4.172], [-1.965, 7.862, 4.172], [-1.965, 3.931, 4.172], [-7.861, 7.862, 5.513], [-7.861, 3.931, 5.513], [-3.93, 7.862, 5.513], [-3.93, 3.931, 5.513], [0.0, 0.0, 5.513], [0.0, 3.931, 5.513], [-7.832, 1.959, 6.931], [-7.816, 5.905, 6.943], [-3.931, 1.957, 6.964], [-3.906, 5.879, 6.97], [-11.852, 1.957, 6.94], [-11.842, 5.903, 6.931], [-9.84, 1.95, 8.284], [-9.839, 6.083, 8.275], [-5.865, 5.839, 8.441], [-5.886, 1.967, 8.429], [-2.001, 1.971, 8.475], [-1.956, 5.812, 8.487], [-9.881, 4.042, 9.429], [-5.979, -0.033, 9.733], [-1.822, 7.82, 9.783], [-5.834, 3.889, 9.831], [-9.846, 0.078, 9.795], [-2.088, 3.878, 9.899], [-8.012, 3.697, 10.683], [-3.908, 7.526, 10.743], [-11.728, 3.64, 10.745], [-8.268, 1.278, 11.312], [-11.463, 1.15, 11.291], [-3.979, 5.408, 12.277], [-6.274, 7.455, 12.319], [-5.927, 3.108, 12.423], [-9.797, 7.229, 12.569], [-1.621, 7.377, 12.476], [-2.082, 3.54, 12.733], [-8.007, 5.11, 12.837], [-3.838, 1.385, 12.774], [-11.71, 5.238, 12.779], [-10.035, 3.064, 13.174], [-7.795, 1.426, 13.919], [-11.688, 0.877, 14.119], [-5.772, 5.273, 14.064], [-3.998, 7.198, 14.204], [-7.377, 7.025, 15.068], [-2.69, 4.277, 15.336], [-7.836, 3.992, 15.514], [-11.72, 5.915, 15.486], [-3.224, 1.512, 15.769], [-9.58, 0.94, 15.893], [-5.154, 3.544, 15.93], [-2.487, 6.766, 16.236], [-10.401, 3.509, 16.248], [-6.353, 1.253, 16.098], [-0.531, 0.646, 16.544], [-9.232, 6.217, 16.335], [-5.137, 6.31, 16.471], [-1.032, 3.129, 16.73], [-5.263, 2.059, 18.421], [-6.368, 4.534, 18.186], [-11.121, 2.145, 18.652], [-0.208, 4.811, 18.358], [-7.454, 7.315, 18.143], [-8.125, 2.242, 18.044], [-3.17, 4.539, 18.154], [-4.058, 7.473, 18.626], [-1.421, 7.222, 18.75], [-2.407, 1.902, 18.571], [-9.188, 4.729, 18.542], [-10.522, 7.256, 18.241], [-3.224, 0.835, 21.079], [-4.276, 3.435, 20.828], [-9.108, 0.696, 20.493], [-10.002, 3.386, 21.028], [-5.428, 5.987, 20.408], [-6.01, 0.834, 20.768], [-1.36, 3.394, 20.856], [-2.637, 5.901, 20.837], [-11.23, 5.858, 20.802], [-0.228, 0.71, 20.867], [-7.222, 3.335, 20.716], [-8.377, 5.874, 20.896]]}}], "notes_on_the_results": {"notes": ["in cells 1, 2 and 3 the two interfaces together are rich in the semiconductor's anions, as the search could choose among a face's endings and add atoms; a real contact with fewer to draw on could have another barrier", "in all of its cells the two crystals have mixed, so the interface isn't abrupt: the barrier there is that of the mixed layer found, and not of the contact's own crystal and face, and the interface energy includes the heat of that reaction, as far as this thin cell and short search let it go", "the search could add or remove atoms at the chemical potentials given, as if from a reservoir, and the interface energy includes what that gained; had the two crystals been their only source, with pure elements left over or the alloy's proportions shifted, the same cells would give −0.21 J/m², or less if those elements reacted in turn", "along (001) this ordered alloy is a stack of pure planes, and the search tried only three of each face's four endings, so which parent compound's layer meets the contact, and a surplus of up to a plane, may come from that limit or from only a slight preference"]}, "run_times": ["structure search with the learned potential PET-MAD, 6 runs (125 to 185 atoms): 454 to 976 s each on 16 vCPUs (AMD EPYC, Intel Xeon).", "r²SCAN relaxation in our DFT code, 3 runs (125 to 184 atoms): 198 to 409 s each on 16 vCPUs (AMD EPYC).", "r²SCAN single point in our DFT code (125 atoms): 1,544 s on 16 vCPUs (Intel Xeon).", "r²SCAN single point in our DFT code (151 atoms): 166 s on 16 vCPUs (AMD EPYC).", "r²SCAN single point in our DFT code (184 atoms): 95 s on 60 vCPUs (AMD EPYC)."]}